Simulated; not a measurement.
{"formula": "CePd2Si", "space_group": "Pnma", "property": "band gap", "method": {"name": "HSE06, without phonons or spin–orbit coupling", "program": "dft", "known_error": "In our tests HSE06 closed several narrow gaps, of up to 0.3 eV, and an optical one of 0.75 eV. A zero can also be false where the real crystal has a lower symmetry."}, "notes": ["The remaining notes are on the crystal's structure and ground state.", "r²SCAN leaves the 4f electron of trivalent Ce at the Fermi level, which can make an insulator a metal. A partly filled 4f shell has several states in r²SCAN, and a calculation can end in one that is up to 0.1 eV per atom above the lowest.", "r²SCAN can give a metal moments that are too large, or that the real one lacks, and can choose the wrong order."], "caution": "Some of these results are doubtful; see the notes after them.", "values": {"band_gap_eV": 0.0}, "structure": {"cell": {"a": 7.673, "b": 6.84, "c": 5.704}, "sites": [["Ce", "4c", 0.0358, 0.25, 0.1506], ["Pd", "8d", 0.1718, 0.0511, 0.593], ["Si", "4c", 0.3736, 0.25, 0.8461]], "relaxed_in": "r²SCAN", "starting_structure": "a calculated one from the Materials Project"}, "ground_state": {"method": "r²SCAN", "program": "dft", "energy_above_hull_meV_per_atom": 0, "band_gap_eV": 0.0, "magnetic_order": "antiferromagnetic", "kind_of_order_is_decided_in_this_method": false}, "notes_on_the_results": {"notes": ["The moments change markedly in HSE06: one on Ce is 0.99 μB and has turned over, against 0.92 μB in r²SCAN.", "The remaining notes are on the crystal's structure and ground state.", "The magnetic order is undecided, since the lowest states are too close to rank with confidence."]}, "run_times": {"this_property": ["HSE06 single point with band energies, 2 runs (32 atoms, 18 k-points, bands at 11 k-points, spin-polarised): 42 min to 3.0 h each on 32 vCPUs (AMD EPYC).", "PBEsol+U single point, with its SCF unconverged (32 atoms, 6 k-points, spin-polarised): 17 min on 4 vCPUs (AMD EPYC).", "PBEsol+U single point, 2 runs (32 atoms, 6 k-points, spin-polarised): 73 s to 17 min each on 4 vCPUs (AMD EPYC).", "PBEsol+U search for the lowest filling of the orbitals (32 atoms, 6 k-points, spin-polarised, light settings): 3.1 min on 16 vCPUs (AMD EPYC).", "Together these used 121 vCPU-hours."]}}